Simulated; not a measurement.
{"formula": "Ti2AuZn2", "space_group": "P4/mbm", "property": "orbital make-up of the electronic states", "method": {"name": "r²SCAN, with Löwdin's projections of the states", "program": "our DFT code", "known_error": "In our tests on 61 crystals, our DFT code and VASP agreed within 0.05 eV on a centre and 1 point on a share nine times in ten, but another choice of orbitals often changes a share by 10 to 60% of itself, and typically moves a centre by 0.1 eV, or by 0.3 for an early metal's d and 0.7 for a metal's p."}, "notes": ["Our DFT code projects the states on free atoms' orbitals, made orthogonal by Löwdin's method, and our own script averages over energy, so counts and shares are approximate.", "A shell's centre is the mean energy of the middle 80% of its filled states, over all its element's atoms, and its marks are the means around their 10% and 90% points. Its count includes its share of the bonds, so a formally empty shell has one too.", "In our tests against measurement (in arXiv:1505.05245 and arXiv:2007.11150), r²SCAN put the d states of Zn and Cd 1.6 to 3.2 eV too high.", "Energies are from the Fermi level, and states are counted down to −12 eV, or −17 for Ti 3d and Zn 3d. A shell may have gaps between its marks, so its centre is a mean and needn't be a level. Weight in a distant band can pull a mark far out, and the centre too.", "Densities of states are of both spins, and are converged to about 5%, except beside narrow peaks and in dips. Those at the Fermi level are averaged over about 0.1 eV, so beside a steep edge they take in its tail.", "The rest of the states lies in shells that aren't named, such as most elements' outer s, or in no orbital, as between the atoms. Most metals' empty p shells aren't projected on, so their neighbours' counts and shares take in part of that weight.", "These states are calculated without spin–orbit coupling, which would split Au 5d."], "caution": "The crystal's structure or ground state is in some doubt; see the notes after the results.", "structure": {"cell": {"a": 6.62, "c": 3.596}, "sites": [["Ti", "4g", 0.1673, 0.6673, 0], ["Au", "2b", 0, 0, 0.5], ["Zn", "4h", 0.3695, 0.8695, 0.5]], "relaxed_in": "r²SCAN", "starting_structure": "a calculated one from the Alexandria database"}, "values": {"filled_shells": {"Ti 3d": {"electrons_per_atom": 3.1, "centre_eV": -1.39, "lower_mark_eV": -5.2, "upper_mark_eV": -0.2}, "Au 5d": {"electrons_per_atom": 9.6, "centre_eV": -5.03, "lower_mark_eV": -6.5, "upper_mark_eV": -3.8}, "Zn 3d": {"electrons_per_atom": 9.9, "centre_eV": -7.52, "lower_mark_eV": -7.9, "upper_mark_eV": -6.9}}, "states_at_the_fermi_level_per_eV_per_atom": 0.61, "mean_states_per_eV_per_atom_in_ranges_from_the_fermi_level": {"−1.5 to 0 eV": 0.8, "−0.3 to 0 eV": 0.66, "0 to 0.3 eV": 0.55, "0 to 1.5 eV": 0.92}, "shares_at_the_fermi_level_percent": {"Ti 3d": 83, "Au 5d": 4, "Zn 3d": 1, "the rest": 12}, "states_at_the_fermi_level_per_eV_per_atom_of_its_element": {"Ti 3d": 1.27, "Au 5d": 0.11, "Zn 3d": 0.02}}, "ground_state": {"method": "r²SCAN", "program": "our DFT code", "energy_above_hull_meV_per_atom": 103, "magnetic_order": "antiferromagnetic", "kind_of_order_is_decided_in_this_method": false}, "notes_on_the_results": {"notes": ["Within 1.5 eV of the Fermi level the density of states, per eV and atom and averaged over about 0.1 eV, is highest (1.63) at the upper end of that range. Within 1.5 eV of the Fermi level it is lowest (0.42) at the lower end of that range.", "The remaining notes are on the crystal's structure and ground state.", "The magnetic order is undecided, since the lowest states are too close to rank with confidence. Only some starts reach its moments, and DFT often gives such a metal moments that the real one lacks, so this one's may not be real."]}, "run_times": {"this_property": ["Our DFT code, r²SCAN single point with density of states (20 atoms, 160 k-points, 882-point k-mesh for the density of states, spin-polarised): 2.0 min on 16 vCPUs (Intel Xeon)."]}}